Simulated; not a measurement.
{"formula": "Ir2InGa", "space_group": "P4/mmm", "property": "Mössbauer parameters", "of": {"nucleus": "193Ir"}, "method": {"name": "r²SCAN", "program": "dft", "known_error": "These runs use's own PAW data, which differ from the ground state's."}, "notes": ["Spin–orbit coupling is left out, which can move the gradients at and beside Ir and In. In our tests it moved some heavy elements' by next to nothing, and Bi's in Bi₂Se₃ by over half."], "values": {"sites": {"Ir": {"isomer_shift_mm_per_s": -1.22, "quadrupole_splitting_mm_per_s": 1.37, "Vzz_1e21_V_per_m2": 8.88, "asymmetry": 0, "Vzz_axis": "along c"}}}, "structure": {"cell": {"a": 2.989, "c": 6.851}, "sites": [["Ir", "2g", 0, 0, 0.2779], ["In", "1c", 0.5, 0.5, 0], ["Ga", "1d", 0.5, 0.5, 0.5]], "relaxed_in": "r²SCAN", "starting_structure": "a calculated one from the Alexandria database"}, "ground_state": {"method": "r²SCAN", "program": "dft", "energy_above_hull_meV_per_atom": 34, "magnetic_order": "none"}, "notes_on_the_results": {"notes": ["The parameters are for atoms at rest. Velocities are for the γ ray of 73 keV. The splitting has the sign of eQVzz, for the ground level's tabulated quadrupole moment Q of +751 mb (Stone, IAEA, INDC(NDS)-0833, 2021).", "By Löwdin's projections in the DFT code, Ir's d orbitals hold 8.20 electrons, and dxy + dx²−y² − (dxz + dyz)/2 − dz² is −0.08, with z along the axis of Vzz. These counts move charge from anions to cations, so they compare only between sites with like neighbours, and to about 0.03 electron. A positive imbalance makes Vzz more positive, but uneven p orbitals, which aren't counted, often outweigh it.", "The isomer shift is against Ir metal, from the density at the nucleus by a straight line that is fitted to the measured shifts of 7 sites. So few sites make the known error itself unsure, and five of them are complex ions, which we calculated in salts of our own choice."]}, "run_times": {"this_property": ["r²SCAN single point with electric field gradients (4 atoms, 15,884 k-points): 71 s on 4 vCPUs (Intel Xeon).", "r²SCAN single point with electric field gradients on a coarser k-mesh as a check (4 atoms, 6,272 k-points): 36 s on 4 vCPUs (Intel Xeon).", "r²SCAN single point (4 atoms, 3,388 k-points): 20 s on 4 vCPUs (AMD EPYC).", "Together these used 8.5 vCPU-minutes."]}}